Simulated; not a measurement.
{"formula": "LiSiBO4", "space_group": "I-4", "property": "piezoelectric response", "method": {"name": "r²SCAN, from the Berry phases and stresses of strained cells, the Born charges and the vibrations at Γ, at 0 K", "program": "dft", "known_error": "In our tests of r²SCAN on three crystals like wurtzite, d₃₃ was 2 to 20% from the measured one, and a soft crystal's coefficients, or those whose electrons' and atoms' parts largely cancel, can be much further off."}, "notes": ["The coefficients are the independent ones of one domain, in Voigt's notation, with x along a and y in the plane of a and b. e is for a held strain, and d for a free crystal. Both change sign in the inverted crystal.", "The remaining notes are on the crystal's structure and ground state.", "The gap in r²SCAN is typically 20 to 30% too narrow, by our tests."], "values": {"largest_longitudinal_e_C_per_m2": 0.37, "largest_longitudinal_d_pC_per_N": 2.1, "largest_shear_d_pC_per_N": 6.1, "size_of_hydrostatic_d_pC_per_N": 0.0, "largest_longitudinal_g_mV_m_per_N": 39.2, "largest_thickness_coupling_k2_percent": 1.1, "largest_shear_thickness_coupling_k2_percent": 2.6, "largest_clamped_film_e31f_C_per_m2": 0.49, "largest_harvesting_figure_GPa": 4.1, "e_C_per_m2": {"e14": -0.19, "e15": 0.18, "e31": 0.03, "e36": -0.49}, "d_pC_per_N": {"d14": -2.0, "d15": 2.0, "d31": 0.1, "d36": -6.1}, "elastic_constants_GPa": {"C11": 195, "C12": 22.4, "C13": 77.3, "C33": 183, "C44": 92.1, "C66": 80.3, "C16": -3.6}}, "structure": {"cell": {"a": 4.391, "c": 6.829}, "sites": [["Li", "2a", 0, 0, 0], ["Si", "2b", 0, 0, 0.5], ["B", "2c", 0, 0.5, 0.25], ["O", "8g", 0.1552, 0.2719, 0.3719]], "relaxed_in": "r²SCAN", "starting_structure": "a calculated one from the Materials Project"}, "ground_state": {"method": "r²SCAN", "program": "dft", "energy_above_hull_meV_per_atom": 0, "magnetic_order": "none"}, "notes_on_the_results": {"notes": ["The longitudinal e is largest in size along (x, y, z) = (0.44, 0.69, 0.58), at −0.37 C/m². Of that, +0.37 comes from the electrons with the atoms held, and −0.74 from the atoms' shifts, to which the vibration at 961 cm⁻¹ (65% O, 19% B and 16% Si, by kinetic energy) gives −0.40.", "A plate's most nearly longitudinal thickness vibration has a coupling k² of up to 1.1%, with the plate's normal along (x, y, z) = (0.46, 0.71, 0.54). Along it, the static permittivity with the cell held is 5.9, and the stiffness against stretching is 221 GPa. A shear thickness vibration's k² is up to 2.6%, with the normal along (x, y, z) = (−0.10, 0.72, 0.69). Its motion is along (x, y, z) = (0.99, 0.16, −0.04), with an e of 0.35 C/m² in size and a stiffness at zero field of 87.2 GPa. The static permittivity along that normal is 6.1.", "In a film that its substrate holds in the plane, the transverse coefficient e₃₁,f, which is the charge on its faces for a stretch in the plane, is up to 0.49 C/m² in size, with the film's normal along c. With that normal, e₃₁,f is −0.49 C/m² for a stretch along (x, y, z) = (0.68, 0.73, 0.00), against +0.49 for one across that. Of the −0.49, +0.39 comes from the electrons with the atoms held, and −0.88 from the atoms' shifts, to which the vibration at 939 cm⁻¹ (55% O and 40% B, by kinetic energy) gives −0.80. The harvesting figure e₃₁,f²/ε is up to 4.1 GPa, with the normal along c, where the film's relative permittivity is 6.7.", "In size, the largest longitudinal d is 2.1 pC/N, along (x, y, z) = (0.46, 0.68, 0.58). The largest voltage coefficient g of a plate with electrodes on its faces, which is d over the free crystal's permittivity, both along its normal, is 39.2 mV m/N, along (x, y, z) = (0.47, 0.69, 0.55). The largest shear coefficient of any cut is 6.1 pC/N in size, with the field along c, and the shear in the plane normal to the field. The crystal isn't polar, so an equal pressure on all sides gives no polarisation."]}, "run_times": {"this_property": ["r²SCAN DFPT Γ-point phonons, permittivity and Born charges with their ground state (7 atoms, 128 k-points, further k-points of its own for the field's response): 18 s on 4 vCPUs (AMD EPYC).", "r²SCAN single point with Berry-phase polarisation, 5 runs (7 atoms, 6×6×6 k-mesh): 6 to 10 s each on 4 vCPUs (AMD EPYC), summing to 42 s.", "Together these used 4.0 vCPU-minutes."]}}